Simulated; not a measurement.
{"formula": "BaMnP2O7", "space_group": "P2_1/c", "property": "relaxed structure and formation energy", "method": {"name": "r²SCAN+U (U = 1.7 eV on Mn)", "program": "dft", "known_error": "On oxides and halides with a U in our tests, it missed measured formation enthalpies by 0.03 eV per atom and volumes by 1% on average. Its competing phases and elements may have used any of our builds. Put on one zero, their energies agreed within 0.13 meV per atom in nine of ten, but about one magnetic run in fifty ended in another state."}, "notes": ["A learned potential took the relaxation's first steps, and DFT finished it. No distortion of lower symmetry was looked for, except any that an order of spins or orbitals brings, so the crystal may be unstable against one.", "The hull is built from a list of measured and predicted phases of these elements, in the same method. Most of those were relaxed by a learned potential and then loosely by DFT, which in a few left the potential's cell as it was.", "The energies of the metals with a U, and of O₂, F₂ and Cl₂, each have a shift that is fitted to measured formation enthalpies.", "A label such as P1 counts that element's sites, in the structure's order.", "The formation energy is relative to bcc Ba, Mn's fitted energy, black P (measured enthalpies usually start from red P or else from white P, which lies higher) and O₂'s fitted energy.", "Its gap is called direct or indirect in the zone of the magnetic cell, which is twice as large as the crystal's primitive cell and folds its bands.", "In our tests on oxides of divalent Mn or Ni, the gap in r²SCAN with a U was mostly too narrow, by up to 1.8 eV.", "r²SCAN+U can choose the wrong magnetic order, or give one to a crystal that really has none."], "structure": {"cell": {"a": 5.579, "b": 8.593, "c": 14.042, "beta": 112.97}, "sites": [["Ba", "4e", 0.0594, 0.1417, 0.2799], ["Mn", "4e", 0.4268, 0.1583, 0.6081], ["P", "4e", 0.2054, 0.693, 0.0184], ["P", "4e", 0.4138, 0.55, 0.6624], ["O", "4e", 0.0624, 0.1675, 0.4795], ["O", "4e", 0.2116, 0.6789, 0.9111], ["O", "4e", 0.2838, 0.6276, 0.5494], ["O", "4e", 0.2967, 0.0816, 0.796], ["O", "4e", 0.2898, 0.6254, 0.7312], ["O", "4e", 0.3431, 0.1211, 0.1479], ["O", "4e", 0.4132, 0.5925, 0.0985]], "relaxed_in": "r²SCAN+U (U = 1.7 eV on Mn)", "before_relaxation": {"source": "a calculated one from the Materials Project", "space_group": "P2_1/c", "cell": {"a": 5.645, "b": 8.697, "c": 14.278, "beta": 112.91}, "sites": [["Ba", "4e", 0.0623, 0.1454, 0.2806], ["Mn", "4e", 0.4239, 0.159, 0.6073], ["P", "4e", 0.2087, 0.6948, 0.0192], ["P", "4e", 0.4159, 0.5487, 0.6642], ["O", "4e", 0.0592, 0.1694, 0.4797], ["O", "4e", 0.2168, 0.6843, 0.9129], ["O", "4e", 0.2881, 0.6272, 0.5524], ["O", "4e", 0.2946, 0.0774, 0.7951], ["O", "4e", 0.295, 0.6246, 0.7332], ["O", "4e", 0.3406, 0.1208, 0.1487], ["O", "4e", 0.4139, 0.5922, 0.0974]]}}, "values": {"formation_energy_eV_per_atom": -2.798, "energy_above_hull_meV_per_atom": 0, "band_gap_eV": 4.41, "gap_is_direct": false, "least_direct_gap_eV": 4.43, "density_g_per_cm3": 3.92, "volume_Å3_per_atom": 14.08, "magnetic_order": "antiferromagnetic", "kind_of_order_is_decided_in_this_method": true, "net_moment_μB_per_formula_unit": 0.0, "dimensions_of_bonding": 3, "is_polar": false, "nearest_neighbours_Å": {"P–O": 1.51, "Mn–O": 2.08, "Ba–O": 2.67}, "neighbours": {"Ba": "9 O at 2.67 to 3.24 Å [2 more O at 3.68 to 3.70 Å]", "Mn": "5 O at 2.08 to 2.21 Å [distorted MnO₅ square pyramid]", "P1 and P2": "4 O at 1.51 to 1.61 Å", "O1, O6 and O7": "1 P at 1.52 to 1.53 Å, 1 Mn at 2.08 to 2.16 Å (P–O–Mn 127 to 148°) and 1 Ba at 2.80 to 2.87 Å", "O2": "1 P at 1.53 Å, 1 Mn at 2.14 Å (P–O–Mn 121°) and 2 Ba at 2.95 and 3.24 Å", "O3": "2 P at 1.61 Å (129° apart)", "O4": "1 P at 1.51 Å and 2 Ba at 2.67 and 2.69 Å", "O5": "1 P at 1.53 Å, 1 Mn at 2.21 Å (P–O–Mn 112°) and 2 Ba at 2.75 and 2.84 Å"}, "shortest_distances_of_other_pairs_Å": {"Ba–P": 3.45, "Ba–Mn": 3.72}, "lowest_mixture_of_other_formulas": [{"formula": "BaMn3(P2O7)2", "space_group": "P2_1/c", "share_of_atoms": 0.667, "formation_energy_eV_per_atom": -2.633}, {"formula": "Ba2P2O7", "space_group": "Pnma", "share_of_atoms": 0.333, "formation_energy_eV_per_atom": -3.112, "structure_is_from": "the Materials Project"}], "energy_above_that_mixture_meV_per_atom": -6}, "notes_on_the_results": {"notes": ["Through its 9 O, Ba shares faces with 2 Ba and 1 Mn, edges with 1 Mn and 1 P, and corners with 2 Mn and 7 P. Through its 5 O, Mn shares a face with 1 Ba, an edge with 1 Ba, and corners with 2 Ba and 5 P. Through its 4 O, P1 shares corners with 4 Ba, 3 Mn and 1 P (P–O–P 129°). Through its 4 O, P2 shares an edge with 1 Ba, and corners with 3 Ba, 2 Mn and 1 P (P–O–P 129°).", "Another structure of this formula, one from the Materials Project in space group P-1, lies 1 meV per atom below the crystal, which counts as a tie, and its volume is about 5% smaller.", "Occupations of the d shells' natural orbitals, out of 1 for each spin, with U = 1.7 eV on Mn: Mn, majority 1.00 × 2, 0.99 × 3 and minority 0.09, 0.06, 0.03 × 2, 0.02."]}, "run_times": {"relaxation_and_ground_state": ["The learned potential PET-OMat, first guess at the structure, which DFT may not use (44 atoms): 14 s on 4 vCPUs (AMD EPYC).", "r²SCAN+U single point, 20 runs (spin-polarised): from 12 s (44 atoms, 16 k-points, light settings) to 2.1 min (44 atoms, 72 k-points) on 16 vCPUs (AMD EPYC), summing to 11 min.", "r²SCAN+U relaxation (44 atoms, 16 k-points, spin-polarised, 7 steps): 36 s on 16 vCPUs (AMD EPYC).", "r²SCAN+U single point with band energies, 2 runs (88 atoms, 36 k-points, spin-polarised): 2.6 min (bands at 37 k-points) and 2.7 min (bands at 26 k-points) on 16 vCPUs (AMD EPYC).", "Together these used 4.4 vCPU-hours."]}}